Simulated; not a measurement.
{"material": "Pnma Co₂Si(001) on R-3 MgPdF₆(01-12)", "family": "metals on semiconductors and insulators", "design": {"substrate": "MgPdF6", "film": "Co2Si", "fit": 1}, "method": "One abrupt interface between two stoichiometric slabs in vacuum, at 0 K, with the film strained to the substrate. Indices are on the axes of each space group's standard setting. Each crystal was relaxed beforehand in r²SCAN+rVV10 in VASP. The learned potential PET-MAD ranked its faces and endings, and with D3 chose the arrangement, and but for magnetic metals and some other magnets set the film's thinning and inner displacements and each slab's far face, which DFT holds as they are. r²SCAN+rVV10 in our DFT code (PAW, 480 eV, dipole correction) relaxed up to 6 Å on each side of the interface, and the same atoms of each slab alone, for up to three pairs of endings. The values are those of the pair with the highest work of separation less the cost of its two cuts, which is the potential's less what the bare slabs gain in DFT. Band edges are those of the unstrained bulk crystals in HSE06, plus any spin–orbit shift from r²SCAN in VASP, lined up by the atoms' potentials in each slab's middle, and followed to the interface along any field there.", "check_against_measurements": {"summary": "The barriers were compared with published measurements on 249 pairs, whatever face was measured and with a pair's two barriers related by its measured gap, and were 0.45 eV off for electrons and 0.53 for holes (root mean square), with the largest misses on wide gaps. Their differences between two substrates under one metal beat predicting none, though for electrons only narrowly without the gaps of over 5 eV, but those between two metals on one substrate didn't: they were 0.44 eV off against 0.38, though 70% of those measured at 0.2 eV or more had the right sign. The works were compared with those of 62 pairs, mostly from liquid drops on ceramics or glass and then raised by 28% (the median by which the solid metals' calculated surface energies exceed their liquids' measured surface tensions), and were 0.76 J/m² too high on average, most of all on nitrides, SiC and diamond, and their differences were worse than predicting none (1.04 against 0.54 J/m²). The dipole is unchecked. Where two metals' barriers were calculated to differ by 0.65 eV or more, the measured difference was typically a third of that, so a ranking of metals is the calculation's, and may not hold in real contacts. The 25 electron barriers that were calculated at 0.6 eV or less, with 1.5 eV or more for holes, were 0.5 eV too low on average. About a fifth of the library was added after this comparison: most of its magnets, ordered alloys and semimetals, every crystal of over 24 atoms, and those with Pr, Nd or a noble gas. Eleven electron barriers with those metals, seven of them Cr's, were then 0.77 eV off, or 0.43 without Cr on BN, which was 2.2 eV too low. Three more were stopped unfinished.", "properties": {"electron barrier": {"bar": "missed, with an error in a change of substrate of 0.63 eV, against a bar of 0.40 and 1.31 for predicting no change", "least_change_taken_as_resolved": "0.65 eV"}, "hole barrier": {"bar": "missed, with an error in a change of substrate of 0.80 eV, against a bar of 0.40 and 1.71 for predicting no change", "least_change_taken_as_resolved": "0.8 eV"}}, "failed": {"a barrier's change between two metals on one substrate": "an error of 0.44 eV, against a bar of 0.40 and 0.38 for predicting no change", "work of separation": "an error in a change of 1.04 J/m², against a bar of 0.45 and 0.54 for predicting no change"}}, "known_limit": "Against measurements of liquid metals on crystals with a gap, this method's works of separation did worse than predicting no change. They are those of ideal, clean faces, and can be many times the measured ones, above all on diamond, SiC and nitrides. Our DFT code often warns that a k-mesh, which is shifted off Γ, lacks the crystal's symmetry. For 107 bulk crystals with that warning, the HSE06 gaps were within 0.1 eV of VASP's. Its effect on the slabs is untested.", "warnings": ["Co₂Si is taken to have no magnetic order, and so has no spin here, whether or not r²SCAN would give it a moment.", "Nothing tests how far the two crystals would react in time, or whether this interface could be grown. Other faces, endings or oxygen contents can give very different values."], "caution": "Some of these results are doubtful; see the notes after them.", "substrate": {"formula": "MgPdF6", "space_group": "R-3", "lattice_lengths_A": [4.859, 4.859, 13.521], "face": "(01-12)", "cells_in_the_ending": 1, "outer_planes_before_relaxing": "F, F₂ at 1.2 Å, MgPd at 1.8 Å, F₂ at 2.3 Å (the cut goes through a plane of F₂, and leaves it partly filled, with F)", "on_the_relaxed_bare_face": "each element's outermost atom lies at a depth of 0.0 Å for F, 1.7 Å for Pd and 1.9 Å for Mg", "hse06_gap_eV": 4.24, "r2scan_rvv10_gap_without_spin_orbit_coupling_eV": 2.47, "spin_orbit_coupling_included": true, "bare_ionisation_energy_eV": 11.01, "bare_electron_affinity_eV": 6.77}, "film": {"formula": "Co2Si", "space_group": "Pnma", "lattice_lengths_A": [4.798, 3.659, 6.982], "face": "(001)", "cells_in_the_ending": 1, "outer_planes_before_relaxing": "CoSi, Co at 1.1 Å, Co at 1.5 Å, CoSi at 2.4 Å", "on_the_relaxed_bare_face": "each element's outermost atom lies at a depth of 0.0 Å for Co and 0.2 Å for Si", "note": "The lattice lengths are the unstrained crystal's, and the bare levels the strained film's.", "bare_work_function_eV": 4.69}, "fit": "3 cells of Co₂Si(001) on 2 of MgPdF₆(01-12), with [100] along [2-1-10], in 51.6 Å² and 168 atoms; the film is strained by +1.3% and −3.3% in the plane and +1.3% along its normal", "values": {"electron_barrier_eV": 0.89, "hole_barrier_eV": 3.34, "work_of_separation_J_per_m2": 2.88, "shortest_distance_across_A": 1.61, "interface_dipole_eV": -2.98}, "standard_errors": {}, "definitions": {"electron_barrier_eV": "The substrate's conduction edge less the Fermi level.", "hole_barrier_eV": "The Fermi level less the substrate's valence edge.", "work_of_separation_J_per_m2": "The energy to part the interface into two relaxed slabs, with the film still strained.", "shortest_distance_across_A": "The shortest distance between an atom of the substrate and one of the film.", "interface_dipole_eV": "How far joining raises the film's levels against the substrate's, from where a common vacuum level puts them."}, "search": ["the learned potential PET-MAD, with D3's dispersion, relaxed 32 placings, and has a work of separation of 3.24 J/m² for this one", "MgPdF₆ ends, before relaxing and in one cell of its face, in F, F₂ at 1.2 Å, MgPd at 1.8 Å, F₂ at 2.3 Å (the cut goes through a plane of F₂, and leaves it partly filled, with F)", "Co₂Si ends, before relaxing and in one cell of its face, in CoSi, Co at 1.1 Å, Co at 1.5 Å, CoSi at 2.4 Å"], "other_endings": [], "bonding": "shortest distance across 1.61 Å (Si–F, the film's atom first); contacts within 1.17 times their covalent radii and 0.7 Å of both atoms' shortest: Si–F 5.8 per nm² at 1.61–1.73 Å, Co–F 13.6 per nm² at 1.88–2.08 Å", "structure": {"cell_A": [[4.859, 0.0, 0.0], [0.0, 10.617, 0.0], [0.0, 0.0, 50.4]], "symbols": "F F F Mg Pd F F F F F F Mg Pd F F F F F F Mg Pd F F F F F F Mg Pd F F F F F F Mg Pd F F F F F F Mg Pd F F F F F F Mg Pd F F F F F F Mg Pd F F F F F F Mg Pd F F F F F F Mg Pd F F F F F F Mg Pd F F F F F F Mg Pd F F F Co Si Co Co Si Co Co Si Co Co Si Co Co Si Co Co Si Co Co Si Co Co Si Co Co Si Co Co Si Co Co Si Co Co Si Co Co Si Co Co Si Co Co Si Co Co Si Co Co Si Co Co Si Co Co Si Co Co Si Co Co Si Co Co Si Co Co Si Co Co Si Co", "substrate_atoms": 96, "positions_from_the_learned_potential_A": [[4.17, 2.33, 7.48], [1.55, 3.16, 8.67], [0.88, 0.51, 8.67], [2.35, 4.76, 9.42], [0.01, 2.14, 9.2], [4.02, 3.79, 9.72], [3.32, 1.12, 9.71], [0.72, 1.93, 11.02], [1.63, 4.59, 11.19], [3.96, 0.05, 12.32], [3.24, 2.74, 12.34], [0.0, 1.72, 12.86], [2.42, 4.38, 12.92], [1.61, 0.71, 13.44], [0.87, 3.4, 13.46], [3.17, 4.15, 14.66], [4.12, 1.51, 14.73], [1.56, 2.26, 15.93], [0.82, 4.95, 15.95], [2.43, 3.95, 16.48], [0.0, 1.29, 16.48], [4.04, 2.94, 17.01], [3.3, 0.32, 17.03], [0.74, 1.07, 18.23], [1.69, 3.74, 18.3], [3.99, 4.49, 19.5], [3.25, 1.87, 19.52], [0.0, 0.86, 20.05], [2.43, 3.52, 20.05], [1.61, 5.16, 20.59], [0.87, 2.54, 20.6], [3.17, 3.29, 21.81], [4.12, 0.65, 21.87], [1.56, 1.4, 23.08], [0.82, 4.09, 23.09], [2.4, 3.07, 23.6], [4.85, 0.43, 23.62], [4.01, 2.07, 24.13], [3.42, 4.64, 24.32], [0.66, 0.15, 25.45], [1.55, 2.87, 25.53], [3.96, 2.3, 26.63], [3.12, 0.06, 28.47], [0.42, 9.35, 26.76], [2.28, 1.55, 27.13], [1.15, 3.57, 28.02], [0.68, 0.58, 27.97], [3.66, 3.69, 28.87], [4.17, 7.64, 7.48], [1.55, 8.47, 8.67], [0.88, 5.82, 8.67], [2.35, 10.07, 9.42], [0.01, 7.45, 9.2], [4.02, 9.1, 9.72], [3.32, 6.43, 9.71], [0.72, 7.24, 11.02], [1.63, 9.9, 11.19], [3.96, 5.36, 12.32], [3.24, 8.05, 12.34], [0.0, 7.03, 12.86], [2.42, 9.69, 12.92], [1.61, 6.02, 13.44], [0.87, 8.71, 13.46], [3.17, 9.46, 14.66], [4.12, 6.82, 14.73], [1.56, 7.57, 15.93], [0.82, 10.26, 15.95], [2.43, 9.25, 16.48], [0.0, 6.6, 16.48], [4.04, 8.25, 17.01], [3.3, 5.63, 17.03], [0.74, 6.38, 18.23], [1.69, 9.05, 18.3], [3.99, 9.8, 19.5], [3.25, 7.18, 19.52], [0.0, 6.17, 20.05], [2.43, 8.82, 20.05], [1.61, 10.47, 20.59], [0.87, 7.85, 20.6], [3.17, 8.6, 21.81], [4.12, 5.96, 21.87], [1.56, 6.71, 23.08], [0.82, 9.4, 23.09], [2.42, 8.44, 23.54], [0.03, 5.74, 23.62], [4.02, 7.39, 24.14], [3.31, 10.05, 24.27], [0.93, 5.53, 25.52], [1.59, 8.32, 25.53], [3.92, 8.08, 26.68], [3.48, 5.14, 26.88], [0.08, 3.93, 26.4], [2.51, 6.7, 26.21], [0.65, 8.87, 28.69], [0.53, 5.88, 28.8], [2.87, 7.31, 28.75], [3.55, 9.08, 42.92], [1.03, 9.08, 42.75], [2.3, 0.23, 41.95], [4.75, 0.23, 41.61], [3.61, 9.08, 40.7], [1.25, 9.08, 40.43], [2.89, 0.23, 39.57], [0.59, 0.23, 39.27], [4.31, 9.08, 38.45], [1.88, 9.08, 38.03], [3.05, 0.23, 37.26], [0.48, 0.23, 36.96], [3.68, 9.08, 36.04], [1.11, 9.08, 35.74], [2.28, 0.24, 34.96], [4.72, 0.25, 34.53], [3.56, 9.11, 33.75], [1.26, 9.1, 33.46], [2.91, 0.26, 32.54], [0.58, 0.25, 32.22], [4.29, 9.09, 31.42], [1.87, 9.07, 31.15], [3.11, 0.18, 30.19], [0.61, 0.0, 29.87], [3.55, 2.0, 42.92], [1.03, 2.0, 42.75], [2.3, 3.77, 41.95], [4.75, 3.77, 41.61], [3.61, 2.0, 40.7], [1.25, 2.0, 40.43], [2.89, 3.77, 39.57], [0.59, 3.77, 39.27], [4.31, 2.0, 38.45], [1.88, 2.0, 38.03], [3.05, 3.77, 37.26], [0.48, 3.77, 36.96], [3.68, 2.0, 36.04], [1.11, 2.0, 35.74], [2.29, 3.77, 34.95], [4.72, 3.76, 34.52], [3.56, 2.0, 33.73], [1.25, 2.01, 33.42], [2.93, 3.73, 32.53], [0.6, 3.73, 32.11], [4.28, 1.95, 31.27], [1.81, 1.92, 30.99], [2.86, 3.78, 30.29], [0.66, 4.16, 29.76], [3.55, 5.54, 42.92], [1.03, 5.54, 42.75], [2.3, 7.31, 41.95], [4.75, 7.31, 41.61], [3.61, 5.54, 40.7], [1.25, 5.54, 40.43], [2.89, 7.31, 39.57], [0.59, 7.31, 39.27], [4.31, 5.54, 38.45], [1.88, 5.54, 38.03], [3.05, 7.31, 37.26], [0.48, 7.31, 36.96], [3.68, 5.54, 36.04], [1.11, 5.54, 35.74], [2.28, 7.31, 34.97], [4.7, 7.31, 34.54], [3.54, 5.52, 33.74], [1.24, 5.5, 33.45], [2.91, 7.32, 32.62], [0.58, 7.32, 32.29], [4.3, 5.55, 31.44], [1.88, 5.61, 31.17], [3.18, 7.32, 30.33], [0.58, 7.32, 30.01]], "relaxed_positions_A": [[4.17, 2.33, 7.48], [1.55, 3.16, 8.67], [0.88, 0.51, 8.67], [2.35, 4.76, 9.42], [0.01, 2.14, 9.2], [4.02, 3.79, 9.72], [3.32, 1.12, 9.71], [0.72, 1.93, 11.02], [1.63, 4.59, 11.19], [3.96, 0.05, 12.32], [3.24, 2.74, 12.34], [0.0, 1.72, 12.86], [2.42, 4.38, 12.92], [1.61, 0.71, 13.44], [0.87, 3.4, 13.46], [3.17, 4.15, 14.66], [4.12, 1.51, 14.73], [1.56, 2.26, 15.93], [0.82, 4.95, 15.95], [2.43, 3.95, 16.48], [0.0, 1.29, 16.48], [4.04, 2.94, 17.01], [3.3, 0.32, 17.03], [0.74, 1.07, 18.23], [1.69, 3.74, 18.3], [3.99, 4.49, 19.5], [3.25, 1.87, 19.52], [0.0, 0.86, 20.05], [2.43, 3.52, 20.05], [1.61, 5.16, 20.59], [0.87, 2.54, 20.6], [3.17, 3.29, 21.81], [4.12, 0.65, 21.87], [1.56, 1.4, 23.08], [0.82, 4.09, 23.09], [2.38, 3.07, 23.66], [4.85, 0.42, 23.63], [4.0, 2.05, 24.13], [3.46, 4.57, 24.44], [0.67, 0.16, 25.46], [1.48, 2.85, 25.52], [3.9, 2.33, 26.65], [3.07, 0.01, 28.43], [0.4, 9.38, 26.79], [2.21, 1.55, 27.17], [1.14, 3.62, 27.99], [0.6, 0.61, 27.97], [3.69, 3.66, 28.93], [4.17, 7.64, 7.48], [1.55, 8.47, 8.67], [0.88, 5.82, 8.67], [2.35, 10.07, 9.42], [0.01, 7.45, 9.2], [4.02, 9.1, 9.72], [3.32, 6.43, 9.71], [0.72, 7.24, 11.02], [1.63, 9.9, 11.19], [3.96, 5.36, 12.32], [3.24, 8.05, 12.34], [0.0, 7.03, 12.86], [2.42, 9.69, 12.92], [1.61, 6.02, 13.44], [0.87, 8.71, 13.46], [3.17, 9.46, 14.66], [4.12, 6.82, 14.73], [1.56, 7.57, 15.93], [0.82, 10.26, 15.95], [2.43, 9.25, 16.48], [0.0, 6.6, 16.48], [4.04, 8.25, 17.01], [3.3, 5.63, 17.03], [0.74, 6.38, 18.23], [1.69, 9.05, 18.3], [3.99, 9.8, 19.5], [3.25, 7.18, 19.52], [0.0, 6.17, 20.05], [2.43, 8.82, 20.05], [1.61, 10.47, 20.59], [0.87, 7.85, 20.6], [3.17, 8.6, 21.81], [4.12, 5.96, 21.87], [1.56, 6.71, 23.08], [0.82, 9.4, 23.09], [2.42, 8.4, 23.58], [0.03, 5.73, 23.68], [4.02, 7.4, 24.17], [3.3, 10.04, 24.26], [0.97, 5.54, 25.64], [1.58, 8.33, 25.55], [3.93, 8.07, 26.71], [3.48, 5.18, 26.96], [0.03, 3.95, 26.38], [2.51, 6.72, 26.26], [0.6, 8.89, 28.72], [0.5, 5.89, 28.81], [2.8, 7.36, 28.79], [3.58, 9.07, 42.97], [1.07, 9.07, 42.8], [2.33, 0.22, 42.01], [4.78, 0.23, 41.67], [3.64, 9.07, 40.76], [1.29, 9.07, 40.48], [2.92, 0.23, 39.62], [0.63, 0.22, 39.33], [4.34, 9.07, 38.51], [1.91, 9.07, 38.09], [3.08, 0.22, 37.32], [0.51, 0.22, 37.01], [3.71, 9.07, 36.1], [1.14, 9.07, 35.8], [2.33, 0.23, 35.0], [4.76, 0.24, 34.57], [3.58, 9.1, 33.78], [1.29, 9.1, 33.52], [2.91, 0.26, 32.56], [0.6, 0.23, 32.24], [4.29, 9.09, 31.45], [1.9, 9.07, 31.2], [3.1, 0.17, 30.15], [0.61, -0.0, 29.89], [3.58, 1.99, 42.97], [1.07, 2.0, 42.8], [2.33, 3.76, 42.01], [4.78, 3.76, 41.67], [3.64, 2.0, 40.76], [1.29, 1.99, 40.48], [2.92, 3.76, 39.62], [0.63, 3.76, 39.33], [4.34, 1.99, 38.51], [1.91, 1.99, 38.09], [3.08, 3.76, 37.32], [0.51, 3.76, 37.01], [3.71, 2.0, 36.1], [1.14, 1.99, 35.8], [2.33, 3.76, 35.0], [4.76, 3.75, 34.56], [3.6, 1.99, 33.77], [1.29, 2.01, 33.47], [2.96, 3.72, 32.55], [0.62, 3.72, 32.1], [4.27, 1.91, 31.29], [1.83, 1.91, 31.03], [2.81, 3.78, 30.3], [0.68, 4.19, 29.72], [3.58, 5.53, 42.97], [1.07, 5.53, 42.8], [2.33, 7.3, 42.01], [4.78, 7.3, 41.67], [3.64, 5.53, 40.76], [1.29, 5.53, 40.48], [2.92, 7.3, 39.62], [0.63, 7.3, 39.33], [4.34, 5.53, 38.51], [1.91, 5.53, 38.09], [3.08, 7.3, 37.32], [0.51, 7.3, 37.01], [3.71, 5.54, 36.1], [1.14, 5.53, 35.8], [2.32, 7.3, 35.01], [4.75, 7.3, 34.58], [3.58, 5.51, 33.78], [1.28, 5.49, 33.5], [2.94, 7.31, 32.65], [0.62, 7.32, 32.31], [4.31, 5.54, 31.46], [1.9, 5.62, 31.2], [3.2, 7.31, 30.35], [0.58, 7.34, 30.01]], "largest_force_eV_per_A": 0.061}, "notes_on_the_results": {"warnings": ["MgPdF₆'s bare levels, and so the dipole, are those of its partly filled plane, and may be far from a real surface's. So may the line-up, where the crystals hardly bond.", "The joined cell has rearranged, moving an atom of F in MgPdF₆ by 2.0 Å, and another search could end elsewhere.", "The crystals have begun to react or mix, and the values include that. These atoms have lost at least half of their shortest bonds to their own crystal, and are bonded to the other: 1 F of MgPdF₆ (from Mg to Si), 2 F of MgPdF₆ (from Pd to Si) and 2 F of MgPdF₆ (from Pd to Co).", "Co₂Si relaxed to a volume 6% under that of the measured structure from which it started."]}, "run_times": ["structure search with the learned potential PET-MAD and D3 (168 atoms): 771 s on 16 vCPUs (AMD EPYC).", "r²SCAN+rVV10 potentials and edges of a bulk crystal in our DFT code (8 atoms): 14 s on 16 vCPUs (Intel Xeon).", "HSE06 band edges of a bulk crystal in our DFT code (8 atoms): 21 s on 16 vCPUs (Intel Xeon).", "r²SCAN+rVV10 relaxation of a slab in our DFT code, 3 runs (72 to 168 atoms): 68 to 752 s each on 16 vCPUs (AMD EPYC, Intel Xeon).", "r²SCAN+rVV10 single point of a slab in our DFT code (168 atoms): 426 s on 60 vCPUs (AMD EPYC).", "r²SCAN+rVV10 single point of a slab in our DFT code, 2 runs (72 to 96 atoms): 101 to 201 s each on 16 vCPUs (AMD EPYC, Intel Xeon)."]}